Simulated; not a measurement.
{"formula": "Rb2Nb3O5Cl7", "space_group": "C2/c", "property": "band gap", "method": {"name": "HSE06, without phonons or spin–orbit coupling, but for the values that name the coupling", "program": "dft", "known_error": "In our tests on 25 oxides of early transition metals to which it gave 2 to 4 eV, HSE06 missed the measured gap, mostly an edge of absorption, by 0.4 eV on average, and was usually too wide."}, "structure": {"cell": {"a": 17.06, "b": 8.87, "c": 11.129, "beta": 110.92}, "sites": [["Rb", "8f", 0.2005, 0.0429, 0.356], ["Nb", "4e", 0, 0.465, 0.25], ["Nb", "8f", 0.0025, 0.2122, 0.9749], ["O", "4a", 0, 0, 0], ["O", "8f", 0.0012, 0.2873, 0.1229], ["O", "8f", 0.0009, 0.3976, 0.875], ["Cl", "4e", 0, 0.909, 0.25], ["Cl", "8f", 0.1499, 0.21, 0.6219], ["Cl", "8f", 0.1497, 0.4336, 0.3315], ["Cl", "8f", 0.1536, 0.2112, 0.0442]], "relaxed_in": "r²SCAN", "starting_structure": "a calculated one from the Materials Project"}, "values": {"band_gap_eV": 3.71, "gap_type": "direct", "valence_top_at": "Γ", "conduction_bottom_at": "Γ", "least_direct_gap_eV": 3.71, "band_gap_with_spin_orbit_eV": 3.69}, "ground_state": {"method": "r²SCAN", "program": "dft", "energy_above_hull_meV_per_atom": 0, "band_gap_eV": 2.84, "magnetic_order": "none"}, "notes_on_the_results": {"notes": ["The gap with spin–orbit coupling is HSE06's, less the 0.02 eV that the coupling takes from the gap in r²SCAN on this structure."]}, "run_times": {"this_property": ["HSE06 single point with band energies (34 atoms, 15 k-points, bands at 6 k-points): 42 s on 32 vCPUs (AMD EPYC).", "r²SCAN+SOC single point with band energies (34 atoms, 15 k-points, with a search for the band edges over many further k-points): 43 s on 16 vCPUs (AMD EPYC).", "Together these used 34 vCPU-minutes.", "Of these, the runs added for a study of the band edges with spin–orbit coupling (methods run: r²SCAN+SOC) used 11 vCPU-minutes.", "A calculation may also rest on runs that weren't added for it."]}}